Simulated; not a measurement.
{"material": "amorphous Si₅₇Al₂₃B₁₂Ba₈ oxynitride with 48% N", "nominal_atomic_percent": {"Al": 9.55, "B": 4.98, "Ba": 3.32, "N": 28.06, "O": 30.4, "Si": 23.68}, "how_its_cells_were_made": "The learned potential PET-MAD-S 1.6 cooled 6 melts of about 103 atoms (starting temperature 4000 to 4400 K) at 110 to 120 K/ps, with its pressure corrected to DFT's, to 45% of their starting temperature, and then to 300 K in a few ps. VASP, in r²SCAN+rVV10 without spin, then relaxed each glass's atoms and volume at 0 K. Springs kept the hot anions from pairing. So fast a quench leaves more disorder than a real glass has, and the composition may really crystallise or unmix.", "caution": "Some of these results are doubtful; see the notes after them.", "cells": 6, "density": {"method": "The volume that VASP's r²SCAN+rVV10 gave after the learned potential's quench.", "known_error": "It was 4% from the measured density (root mean square) in 45 oxide glasses and dense films.", "g_per_cm3": 3.03}, "thermal_conductivity": {"method": "Calculated by the harmonic theory of Allen and Feldman, in r²SCAN+rVV10 without spin, by our plane-wave PAW DFT code. That relaxed each cell's atoms again at its volume, to 0.003 eV/Å, and found its force constants by perturbation theory, at 500 eV and Γ. They were interpolated to 4×4×4 wavevectors, with the long-ranged forces of the Born charges. A mode's diffusivity sums its couplings to the others by the heat flux, and we gave that sum's delta function a Gaussian's standard deviation of 1.6 meV, which is four spacings of the lower half of the modes. The modes have Bose–Einstein statistics, and the structure is frozen at every temperature. Anharmonicity, the long free paths of sound waves, any electrons' heat and a film's interfaces are left out.", "known_error": "It usually reads low, and it failed its check on films. For about 55 bulk oxide glasses at room temperature, it gave a median 0.8 of the measured value, and 0.65 to 1.1 for eight in ten. About a quarter of those were measured as diffusivities, which we multiplied by our own heat capacities. For 19 oxide and nitride films the median was 0.8 too, but that range was 0.5 to 1.6, and it predicted the changes between one laboratory's films no better than assuming none. In–Zn and In–Ga–Zn oxides read 0.45 to 0.75, and no oxide of Hf or Zr could be checked. Other temperatures are nearly unchecked, and the cold values can be much lower still, as Si₃N₄'s was at 100 K.", "numerical_tests": "In tests on three to fourteen oxide cells each, other k-points, a higher cutoff or HSE06 moved the value at 300 K by under 2%. Twice the atoms moved Al₂O₃'s by 2%, and SiO₂'s by −1 ± 8%. VASP's force constants, with our own sum, agreed within 3% in two cells.", "at_300_k_w_per_m_k": 0.924, "its_standard_error_over_the_cells": 0.04, "by_cell_at_300_k_w_per_m_k": {"1": 0.968, "2": 0.964, "3": 0.933, "4": 0.826, "5": 1.06, "6": 0.796}, "thermal_diffusivity_at_300_k_mm2_per_s": 0.479, "by_temperature_w_per_m_k": {"100 K": 0.377, "150 K": 0.578, "200 K": 0.728, "250 K": 0.84, "300 K": 0.924, "400 K": 1.04, "500 K": 1.11, "600 K": 1.15}}, "minimum_thermal_conductivity": {"method": "Cahill and Pohl's formula, for comparison, with the speeds of sound from Voigt's averages of VASP's r²SCAN+rVV10 elastic constants. For those a learned potential proposed how the ions follow a strain.", "known_error": "For about 75 oxides and nitrides, the value at 300 K was a median 1.0 times the measured one, and 0.7 to 1.6 for eight in ten. Such cells' Young's moduli average about a fifth under the measured ones, so the speeds are probably a tenth low.", "longitudinal_and_transverse_speeds_km_per_s": [7.1, 4.02], "at_300_k_w_per_m_k": 1.2, "at_high_temperature_w_per_m_k": 1.5}, "thermodynamics": {"method": "Our harmonic sums over the same r²SCAN+rVV10 modes of our DFT code, at constant volume.", "known_error": "They weren't checked against measurements. They leave out anharmonicity, expansion, the glass transition and the configurational entropy.", "heat_capacity_j_per_g_k": {"100 K": 0.204, "150 K": 0.335, "200 K": 0.452, "250 K": 0.552, "300 K": 0.636, "400 K": 0.762, "500 K": 0.845, "600 K": 0.901}, "vibrational_entropy_at_300_k_j_per_k_and_mole_of_atoms": 13.2, "zero_point_energy_mev_per_atom": 103.0}, "vibrations": {"method": "Our sums over the same harmonic r²SCAN+rVV10 modes and Allen–Feldman diffusivities of our DFT code, with the cells pooled. A participation ratio is 1 where all atoms share a mode's energy equally.", "known_error": "They weren't checked against measurements. In four cells of various glasses, VASP's wavenumbers agreed within about 5 cm⁻¹ (root mean square). So small a cell describes the lowest band poorly, and overstates a localised mode's participation ratio.", "columns": ["per cent of the modes", "their mean diffusivity in mm²/s", "per cent of the conductivity at 300 K", "their mean participation ratio at Γ", "per cent of the infrared intensity at Γ, by the Born charges of every cell"], "by_wavenumber_per_cm": {"0 to 100": [4.7, 0.62, 10.2, 0.08, 0.4], "100 to 200": [10.1, 0.665, 22.7, 0.41, 1.0], "200 to 300": [12.2, 0.595, 22.7, 0.45, 1.8], "300 to 400": [12.4, 0.526, 18.3, 0.46, 3.6], "400 to 500": [11.0, 0.408, 11.0, 0.44, 6.5], "500 to 600": [8.3, 0.331, 5.6, 0.37, 5.7], "600 to 700": [8.3, 0.29, 4.0, 0.33, 8.6], "700 to 800": [7.9, 0.209, 2.2, 0.26, 11.1], "800 to 900": [6.5, 0.167, 1.1, 0.19, 15.6], "900 to 1000": [6.4, 0.193, 1.0, 0.17, 16.6], "1000 to 1100": [6.2, 0.211, 0.8, 0.15, 13.7], "1100 to 1200": [3.3, 0.18, 0.3, 0.09, 6.2], "1200 to 1300": [1.3, 0.113, 0.0, 0.05, 2.7], "1300 to 1400": [0.5, 0.029, 0.0, 0.02, 1.9], "1400 to 1500": [0.4, 0.053, 0.0, 0.03, 1.8], "1500 to 1600": [0.1, 0.023, 0.0, 0.02, 0.5], "1800 to 1900": [0.2, 0.043, 0.0, 0.02, 1.5], "1900 to 2000": [0.1, 0.023, 0.0, 0.02, 0.4]}}, "dielectric_response": {"method": "Perturbation theory in r²SCAN+rVV10 by our DFT code, on a shifted 2×2×2 mesh, with the ions' part from the harmonic modes at Γ. One soft mode can dominate that part in a cell, so these are medians over every cell.", "known_error": "These weren't themselves checked against measurements. In 356 oxide cells both constants were a median 2% above those of a method in VASP, whose static constant erred by about 25% against measured oxides. That one was 1.6 to 1.8 times too high for five of nine films with much La or Zr, and only 0.4 to 0.6 of the four highest measured constants, those of Nb₂O₅, SrTa₂O₆, LaLuO₃ and a bismuth borate.", "electronic_dielectric_constant": 3.14, "static_dielectric_constant": 7.75, "mean_born_charges_e": {"Al": 2.71, "B": 1.89, "Ba": 2.7, "N": -2.19, "O": -1.87, "Si": 3.14}}, "notes_on_the_results": {"caution": ["In these cells, as last relaxed in r²SCAN+rVV10 by our DFT code, boron has only two neighbours within 2 Å at 6 of 30 sites. The learned potential's fast quench often leaves such atoms, which a real glass needn't have. In r²SCAN+rVV10, cells with them typically have a harmonic mode at 1,800 to 2,100 cm⁻¹, which cells without them lack."]}, "run_times": ["r²SCAN+rVV10 relaxation, perturbation theory with a field and Allen–Feldman sums in our DFT code, 6 runs (99 to 104 atoms): 366 to 432 s each on 16 vCPUs (AMD EPYC)."]}